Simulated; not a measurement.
{"formula": "Ni4Pt5", "space_group": "C2/m", "property": "Bader charges", "method": {"name": "r²SCAN, with Bader's analysis of the density", "program": "our DFT code", "known_error": "In our tests on over 100 crystals, our DFT code's and VASP's mean charges of an element differed by 0.01 e in the median, and by about 0.3 e at most, in perchlorates, where our DFT code's match a calculation with all the electrons."}, "notes": ["A Bader charge is not an oxidation state: in a salt it's usually smaller, and in an alloy it also counts how the atoms share the space.", "Our own script averages the atoms' charges, and gives any maximum of the density on a bond between two like atoms of a non-metal or metalloid to those atoms.", "Electrons between the atoms, as in an electride, count as an atom's unless the density has a maximum there.", "The values leave out spin–orbit coupling.", "The remaining notes are on the crystal's structure and ground state.", "r²SCAN can give a metal moments that are too large, or that the real one lacks, and can choose the wrong order."], "values": {"mean_charges_e": {"Ni": 0.42, "Pt": -0.33}, "mean_basin_volumes_Å3": {"Ni": 10.1, "Pt": 16.1}}, "structure": {"cell": {"a": 8.441, "b": 3.76, "c": 8.034, "beta": 108.33}, "sites": [["Ni", "4i", 0.3346, 0, 0.1117], ["Ni", "4i", 0.3363, 0, 0.4435], ["Pt", "2a", 0, 0, 0], ["Pt", "4i", 0.0083, 0, 0.3397], ["Pt", "4i", 0.3227, 0, 0.7762]], "relaxed_in": "r²SCAN", "starting_structure": "a calculated one from the Alexandria database"}, "ground_state": {"method": "r²SCAN", "program": "our DFT code", "energy_above_hull_meV_per_atom": 39, "magnetic_order": "ferromagnetic"}, "run_times": {"this_property": ["Our DFT code, r²SCAN single point with Bader charges (9 atoms, 784 k-points, spin-polarised): 1.9 min on 16 vCPUs (AMD EPYC)."]}}